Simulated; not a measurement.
{"formula": "CdAs2O6", "space_group": "P-31m", "property": "band gap under pressure", "method": {"name": "r²SCAN, from cells of slightly less and more volume with the shape and atoms relaxed, at 0 K", "program": "dft", "known_error": "In our tests of r²SCAN on nine mostly stiff crystals without moments, the gap's dE/d ln V was on average 1.0 eV from the measured one and its dE/dP 7 meV per GPa, though a soft crystal's error per GPa can be many times that."}, "notes": ["The remaining notes are on the crystal's structure and ground state.", "The gap in r²SCAN is typically 20 to 30% too narrow, by our tests."], "structure": {"cell": {"a": 4.845, "c": 4.903}, "sites": [["Cd", "1a", 0, 0, 0], ["As", "2d", "1/3", "2/3", 0.5], ["O", "6k", 0.3757, 0, 0.2915]], "relaxed_in": "r²SCAN", "starting_structure": "a measured one from the Crystallography Open Database"}, "values": {"gap_slope_with_pressure_meV_per_GPa": 45.1, "gap_slope_with_log_volume_eV": -6.32, "least_direct_gap_slope_with_log_volume_eV": -8.09, "hydrostatic_bulk_modulus_GPa": 140}, "ground_state": {"method": "r²SCAN", "program": "dft", "energy_above_hull_meV_per_atom": 0, "band_gap_eV": 3.07, "magnetic_order": "none"}, "notes_on_the_results": {"notes": ["With 2% less and more volume (steps of 0.02 in ln V), and the shape and atoms relaxed, the pressure changes by +2.95 and −2.66 GPa, which is a bulk modulus of 140 GPa. Each 1% of volume changes a by 0.19% and c by 0.63%.", "The r²SCAN gap changes by +122 meV when squeezed and by −131 meV when stretched, so dE/d ln V is −6.32 eV and dE/dP is 45.1 meV per GPa.", "The least direct gap changes by +161 meV when squeezed and by −162 meV when stretched, so its dE/d ln V is −8.09 eV and its dE/dP is 57.7 meV per GPa."]}, "run_times": {"this_property": ["r²SCAN relaxation in a fixed cell, 5 runs (9 atoms, 8×8×8 k-mesh): from 6 s (2 steps) to 13 s (4 steps) on 16 vCPUs (AMD EPYC), summing to 45 s.", "r²SCAN single point with band energies, 3 runs (9 atoms, 5×5×5 k-mesh): from 6 s (bands at 37 k-points) to 6 s (bands at 36 k-points) on 4 vCPUs (AMD EPYC), summing to 18 s.", "Together these used 13 vCPU-minutes."]}}